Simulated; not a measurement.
{"formula": "WO3", "space_group": "P2_1/c", "property": "a calculation that gave no result", "of": {"calculation": "a search for hops in a learned potential", "settings": {"ion": "O", "by": "interstitial"}}, "method": {"name": "a search for hops in a learned potential, for the crystal as relaxed in r²SCAN", "program": "UPET 0.3.1, and the DFT code"}, "notes": ["The remaining notes are on the crystal's structure and ground state.", "The gap in r²SCAN is typically 20 to 30% too narrow, by our tests."], "structure": {"cell": {"a": 7.341, "b": 7.554, "c": 10.603, "beta": 133.12}, "sites": [["W", "4e", 0.0331, 0.0301, 0.2807], ["W", "4e", 0.4688, 0.5255, 0.7168], ["O", "4e", 0.0229, 0.2406, 0.7353], ["O", "4e", 0.2134, 0.0106, 0.9951], ["O", "4e", 0.2238, 0.0355, 0.5055], ["O", "4e", 0.2787, 0.5339, 0.2787], ["O", "4e", 0.2801, 0.5336, 0.7807], ["O", "4e", 0.5026, 0.7405, 0.2206]], "relaxed_in": "r²SCAN", "starting_structure": "a measured one from the Crystallography Open Database"}, "ground_state": {"method": "r²SCAN", "program": "dft", "energy_above_hull_meV_per_atom": 0, "magnetic_order": "none"}, "notes_on_the_results": {"notes": ["No barrier is given for interstitial O, since the search in the learned potential failed to reach the saddle of a hop that may decide the barrier, and a second search, in PET-OMat, gave no sound path either. So DFT had no sound path to calculate. The search ran in the learned potential PET-MAD, in a supercell of 64 atoms that repeats every 10.5 Å, with the crystal's lattice held. The interstitial and its saddles were then relaxed again in a cell of 320 atoms (15.5 Å), whose energies are given. The potential has no notion of charge. The interstitial can rest in several forms. Form A is at (0.22, 0.13, 0.06), with 1 W at 1.90 Å and 1 O at 1.45 Å. Form B, which is 0.15 eV higher, is a pair of O atoms 2.34 Å apart that share one O6 site. Form C, which is 0.08 eV higher, is at (0.04, 0.11, 0.45), with 1 W at 1.89 Å and 1 O at 1.45 Å. Form D, which is 0.08 eV higher, is at (0.89, 0.38, 0.05), with 1 W at 1.90 Å and 1 O at 1.45 Å. Form E, which is 0.17 eV higher, is at (0.22, 0.83, 0.05), with 1 W at 1.89 Å and 1 O at 1.45 Å. Form F is 0.30 eV higher, G is 0.14 eV higher and H is 0.26 eV higher. Energies are counted from the interstitial's lowest form. The interstitial's lowest hops are one from form A to form E, in which 2 atoms move together, by 1.48 and 1.07 Å, with its saddle at 0.29 eV; one from form A to form B, in which 3 atoms move together, by 1.46, 1.07 and 0.84 Å, at 0.29 eV. Of 57 candidate hops, 5 were followed to a saddle, and 3 of those proved to be several hops in a row. Halfway along, and roughly relaxed by the potential in the smaller cell, 9 hops whose saddles weren't reached lie at 0.17 eV, 0.25 eV, 0.28 eV, 0.32 eV, 0.33 eV, 0.33 eV, 0.39 eV, 0.40 eV and 0.47 eV. The search broke down there, so that is no result. 8 of their bands had their highest images at 29.90 eV, 12.65 eV, 15.79 eV, 12.59 eV, 14.12 eV, 24.88 eV, 7.59 eV and 15.35 eV when given up, which is no result either. The search was then repeated with PET-OMat as the potential. As the potential relaxes them, without DFT, the hops that it followed to a saddle cross the crystal in one plane at 0.83 eV, which fails a check and may be far off. That figure doesn't count as a value. Halfway along, and roughly relaxed by the potential in the smaller cell, one hop whose saddle wasn't reached lies at 0.02 eV (though its saddle is probably over 0.15). The search broke down there, so that is no result. Its band had its highest image at 8.36 eV when given up, which is no result either. Every barrier, place, length and energy here, but the perfect crystal's, comes from structures that the learned potential relaxed and DFT didn't. Fixed settings of the search for hops, unless a run says otherwise: BFGS relaxes the defect's forms to 0.015 eV/Å or for 150 steps, whichever comes first. A band starts with 5 to 9 images between its ends, and has springs of 1 eV/Å² and the improved tangent. FIRE moves it to 0.3 eV/Å or for 25 steps, and then, with its top image climbing and looser limits for the others, to 0.04 eV/Å or for 80 steps. A band that passes a resting place is split there. A top image that hasn't settled is then moved on its own, by BFGS. A hop is given up if its ends relax to other places, if over 0.12 eV/Å is left on its top image, or if an atom jumps over 2.2 Å between images. In a larger cell BFGS relaxes each form and saddle to 0.01 eV/Å or for 110 steps, with a saddle kept from moving along its band. Any band still running 120 minutes into the search is stopped, and so is any relaxation at 180 minutes. Within one search, any second potential only recalculates the energies, with no atom moved, and its figures aren't given here."]}, "run_times": {"this_calculation": ["The learned potential PET-MAD, relaxations and nudged elastic bands for an interstitial's hops (65 atoms, at least 5 paths, minima and saddles relaxed again with 321 atoms): 97 min on 16 vCPUs (AMD EPYC).", "The learned potential PET-OMat, relaxations and nudged elastic bands for an interstitial's hops (65 atoms, at least 10 paths, minima and saddles relaxed again with 321 atoms): 2.1 h on 16 vCPUs (Intel Xeon).", "Together these used 59 vCPU-hours."]}}